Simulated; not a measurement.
{"formula": "TiOBr", "space_group": "Pmmn", "property": "relaxed structure and ground state", "method": {"name": "vdW-DF2", "program": "VASP 6.6.1", "in_general": "The crystal is relaxed with density functional theory in VASP, a plane-wave PAW code, using vdW-DF2, a nonlocal van der Waals functional, with spin. DFT starts from a learned potential's guess (PET-MAD or PET-OMat) where that lies near the starting structure, and from the starting structure too where the guess goes far. A few collinear magnetic orders are tried wherever a moment survives, and the relaxation keeps the starting symmetry unless such an order lowers it. All this is at 0 K, for perfectly ordered crystals, without zero-point energy, spin–orbit coupling or a Hubbard U. VASP gives the energies, forces and stresses, and our own optimiser moves the atoms and the cell, with the stress corrected for the finite cutoff.", "caveats": ["The ground state's runs didn't search the filling of the open d or f shell, so a state of lower energy, perhaps with a gap, may have been missed."]}, "values": {"volume_Å3_per_atom": 20.24, "density_g_per_cm3": 3.93, "formation_energy_eV_per_atom": -2.329, "band_gap_eV": 0.0, "magnetic_order": "antiferromagnetic", "net_spin_moment_μB_per_formula_unit": 0.0, "largest_atomic_spin_moment_μB": 0.64}, "structure": {"origin_choice": 2, "cell": {"a": 3.608, "b": 3.831, "c": 8.783}, "sites": [["Ti", "2a", 0.25, 0.25, 0.1106], ["O", "2b", 0.25, 0.75, 0.0521], ["Br", "2b", 0.25, 0.75, 0.6743]], "relaxed_in": "vdW-DF2", "starting_structure": "a measured one from the Crystallography Open Database", "before_relaxation": {"space_group": "Pmmn", "origin_choice": 2, "cell": {"a": 3.487, "b": 3.787, "c": 8.529}, "sites": [["Ti", "2a", 0.25, 0.25, 0.1108], ["O", "2b", 0.25, 0.75, 0.055], ["Br", "2b", 0.25, 0.75, 0.672]]}}, "measured": ["Measured at an unlisted temperature: a = 3.487 Å, b = 3.787 Å and c = 8.529 Å (Zeitschrift für anorganische und allgemeine Chemie 387, 137, 1972; COD 1523160). The relaxed volume is 7.8% larger. In the measured cell, the relaxed fractional coordinates put every atom within 0.03 Å of its measured place."], "notes_on_the_results": {"notes": ["Relaxed TiOBr: space group Pmmn, 6 atoms in the primitive cell, 20.24 Å³ per atom, 3.93 g/cm³", "Neighbours: Ti has 4 O (2 at 1.98 and 2 at 2.30 Å, the nearest two 150° apart) and 2 Br at 2.61 Å [TiO₄Br₂ octahedron, uneven bonds, angles 81 to 103°]. O has 4 Ti (2 at 1.98 and 2 at 2.30 Å, the nearest two 150° apart). Br has 2 Ti at 2.61 Å (87° apart). The shortest Ti–Ti distance is 3.27 Å.", "The strongest bonds, judged by their lengths, form layers, and the shortest contact between those is Br–Br at 4.04 Å.", "DFT ends in this structure both from the starting structure and from a learned potential's guess.", "Formation energy: −2.329 eV per atom, from hcp Ti (space group P6_3/mmc), O₂ molecules and solid Br₂ (space group Cmce).", "Magnetism: undecided, since the lowest states are too close to rank with confidence. One has a net moment of 1.0 μB per formula unit, and the results here are for another, which is antiferromagnetic, with no net moment. Spins are opposed in half of the Ti–Ti pairs at 3.27 Å and in all at 3.61 Å. The spins form alternating (110) layers, 2.6 Å apart. The pairs that O bridges at over 140° are Ti–O–Ti at 3.83 Å (150°), all opposed. The moments within atomic spheres, whose radii are about 0.4 of each atom's shortest bond and so grow with it, are Ti ±0.64 μB.", "This is the lowest state found from 14 collinear starts. On one structure close to the final one, rougher runs with fewer k-points give the states these energies in meV per Ti, by the share of Ti–Ti pairs that are opposed: parallel, 0; none at 3.24 Å, none at 3.64 Å, none at 3.85 Å, none at 7.28 Å and all at 7.32 Å, +0.5; half at 3.24 Å, all at 3.64 Å, none at 3.85 Å, none at 7.28 Å and half at 7.32 Å, +1.0; this order (half at 3.24 Å, all at 3.64 Å, all at 3.85 Å, none at 7.28 Å and half at 7.32 Å), +4.5. With each relaxed and with the full k-points, this state lies 4.4 meV per Ti below parallel spins. The list leaves out further states, from +12.5 up.", "Band gap (vdW-DF2): none, or under 0.05 eV, as the valence and conduction bands touch or nearly do. They are at most 0.04 eV apart, and the search goes no further. The density of states at the Fermi level, averaged over about 0.1 eV, is 0.28 per eV per atom."]}, "run_times": {"this_calculation": ["VASP, vdW-DF2 single point, 33 runs (light settings): from 32 s (6 atoms, 144 k-points) to 3.3 min (12 atoms, 72 k-points, spin-polarised) on 16 vCPUs, summing to 52 min.", "VASP, vdW-DF2 single point, 2 runs (24 atoms, 32 k-points, spin-polarised, light settings): 6.1 to 7.4 min each on 32 vCPUs (AMD EPYC).", "The learned potential PET-OMat, finite-difference Hessian to precondition DFT's relaxation, 22 runs: from 8 s (6 atoms) to 15 s (24 atoms) on 4 vCPUs (AMD EPYC), summing to 3.9 min.", "VASP, vdW-DF2 relaxation, 19 runs: from 5.4 min (6 atoms, 72 k-points, spin-polarised, 6 steps) to 36 min (12 atoms, 384 k-points, spin-polarised, 3 steps) on 16 vCPUs, summing to 4.9 h.", "VASP, vdW-DF2 relaxation, 4 runs (24 atoms, spin-polarised): from 32 min (45 k-points, 6 steps) to 2.4 h (192 k-points, 3 steps) on 32 vCPUs, summing to 5.0 h.", "VASP, vdW-DF2 single point with band energies (12 atoms, 192 k-points, bands at 213 k-points, spin-polarised): 17 min on 16 vCPUs (Intel Xeon).", "Together these used 263 vCPU-hours."]}}